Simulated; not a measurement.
{"series": "Ions by the loss of X from SnEt2X, in the gas", "what_changes": "the ligand X", "about": "These values are gathered from the members' own records, and the series may have further members that aren't given here. A pair of members is compared in the methods that have both. The methods disagree on it if two put it in opposite orders, each by more than any stated margin, and it's otherwise too close to tell if one is within that margin. Signs are counted likewise. A percentage is null where the mean size is within the margin. Agreement between methods doesn't show that they're right.", "quantities": [{"quantity": "the threshold at 0 K of dissociative attachment, with the electron on what is lost, in eV", "methods_and_checks": ["A threshold is the least energy that an electron has to bring for the parts at rest, with no barrier or resonance calculated, and a negative one means that the step gives out energy. Single points in PySCF, in a triple-zeta basis with diffuse functions (quadruple zeta for CCSD(T)), on ωB97X-D3(BJ) structures, with a shared spin–orbit shift and, unless the value is vertical, zero-point energy. A member may never have been made. Each ion has the lowest form that any start reached. Other isomers weren't searched for, and may lie lower. Thresholds of attachment aren't checked against measurements."], "members": [{"member": "e⁻ + SnHEt2 → SnEt2 + H⁻ (X = H)", "ωB97M-V": 1.23, "PBE0-D3(BJ)": 1.39, "r²SCAN-D4": 1.41, "B2GP-PLYP-D3(BJ)": 1.37, "CCSD(T)": 1.25}, {"member": "e⁻ + SnEt3 → SnEt2 + C2H5⁻ (X = Et)", "ωB97M-V": 1.77, "PBE0-D3(BJ)": 1.91, "r²SCAN-D4": 1.89, "B2GP-PLYP-D3(BJ)": 1.81, "CCSD(T)": 1.77}, {"member": "e⁻ + SnEt2Cl → SnEt2 + Cl⁻ (X = Cl)", "ωB97M-V": -0.49, "PBE0-D3(BJ)": -0.36, "r²SCAN-D4": -0.29, "B2GP-PLYP-D3(BJ)": -0.48, "CCSD(T)": -0.51}], "agreement": {"margin": 0.05, "all methods": {"on_each_member's_sign": {"agree": 3, "disagree": 0}, "on_each_pair's_order": {"agree": 3, "disagree": 0}}, "PBE0-D3(BJ) against ωB97M-V": {"on_each_member's_sign": {"agree": 3, "disagree": 0}, "on_each_pair's_order": {"agree": 3, "disagree": 0}, "mean_difference": 0.143, "mean_absolute_difference_as_percent_of_the_mean_size": 12.3, "mean_absolute_difference_in_changes_between_members_as_percent_of_their_mean_size": 1.3}, "r²SCAN-D4 against ωB97M-V": {"on_each_member's_sign": {"agree": 3, "disagree": 0}, "on_each_pair's_order": {"agree": 3, "disagree": 0}, "mean_difference": 0.167, "mean_absolute_difference_as_percent_of_the_mean_size": 14.3, "mean_absolute_difference_in_changes_between_members_as_percent_of_their_mean_size": 3.5}, "B2GP-PLYP-D3(BJ) against ωB97M-V": {"on_each_member's_sign": {"agree": 3, "disagree": 0}, "on_each_pair's_order": {"agree": 3, "disagree": 0}, "mean_difference": 0.0633, "mean_absolute_difference_as_percent_of_the_mean_size": 5.4, "mean_absolute_difference_in_changes_between_members_as_percent_of_their_mean_size": 5.8}, "CCSD(T) against ωB97M-V": {"on_each_member's_sign": {"agree": 3, "disagree": 0}, "on_each_pair's_order": {"agree": 3, "disagree": 0}, "mean_difference": 0.0, "mean_absolute_difference_as_percent_of_the_mean_size": 1.1, "mean_absolute_difference_in_changes_between_members_as_percent_of_their_mean_size": 1.8}}}, {"quantity": "the threshold at 0 K of dissociative ionisation, in eV", "methods_and_checks": ["A threshold is the least energy that an electron has to bring for the parts at rest, with no barrier or resonance calculated, and a negative one means that the step gives out energy. Single points in PySCF, in a triple-zeta basis with diffuse functions (quadruple zeta for CCSD(T)), on ωB97X-D3(BJ) structures, with a shared spin–orbit shift and, unless the value is vertical, zero-point energy. A member may never have been made. Each ion has the lowest form that any start reached. Other isomers weren't searched for, and may lie lower. The check that follows covers only the members that are marked as within it. On 16 measured thresholds of dissociative ionisation (of halomethanes, three hydrides and three carbonyls), ωB97M-V is off by a mean of 0.25 eV (2.1%), which passes the limit of 3% that was set beforehand, as do its trends."], "members": [{"member": "e⁻ + SnHEt2 → SnEt2⁺ + H + 2 e⁻ (X = H)", "ωB97M-V": 9.37, "PBE0-D3(BJ)": 9.22, "r²SCAN-D4": 9.31, "B2GP-PLYP-D3(BJ)": 9.23, "CCSD(T)": 9.44}, {"member": "e⁻ + SnEt3 → SnEt2⁺ + C2H5 + 2 e⁻ (X = Et)", "ωB97M-V": 8.9, "PBE0-D3(BJ)": 8.77, "r²SCAN-D4": 8.67, "B2GP-PLYP-D3(BJ)": 8.82, "CCSD(T)": 9.02}, {"member": "e⁻ + SnEt2Cl → SnEt2⁺ + Cl + 2 e⁻ (X = Cl)", "ωB97M-V": 10.47, "PBE0-D3(BJ)": 10.41, "r²SCAN-D4": 10.5, "B2GP-PLYP-D3(BJ)": 10.38, "CCSD(T)": 10.49}], "agreement": {"margin": 0.05, "all methods": {"on_each_member's_sign": {"agree": 3, "disagree": 0}, "on_each_pair's_order": {"agree": 3, "disagree": 0}}, "PBE0-D3(BJ) against ωB97M-V": {"on_each_member's_sign": {"agree": 3, "disagree": 0}, "on_each_pair's_order": {"agree": 3, "disagree": 0}, "mean_difference": -0.113, "mean_absolute_difference_as_percent_of_the_mean_size": 1.2, "mean_absolute_difference_in_changes_between_members_as_percent_of_their_mean_size": 5.7}, "r²SCAN-D4 against ωB97M-V": {"on_each_member's_sign": {"agree": 3, "disagree": 0}, "on_each_pair's_order": {"agree": 3, "disagree": 0}, "mean_difference": -0.0867, "mean_absolute_difference_as_percent_of_the_mean_size": 1.1, "mean_absolute_difference_in_changes_between_members_as_percent_of_their_mean_size": 16.6}, "B2GP-PLYP-D3(BJ) against ωB97M-V": {"on_each_member's_sign": {"agree": 3, "disagree": 0}, "on_each_pair's_order": {"agree": 3, "disagree": 0}, "mean_difference": -0.103, "mean_absolute_difference_as_percent_of_the_mean_size": 1.1, "mean_absolute_difference_in_changes_between_members_as_percent_of_their_mean_size": 3.8}, "CCSD(T) against ωB97M-V": {"on_each_member's_sign": {"agree": 3, "disagree": 0}, "on_each_pair's_order": {"agree": 3, "disagree": 0}, "mean_difference": 0.07, "mean_absolute_difference_as_percent_of_the_mean_size": 0.7, "mean_absolute_difference_in_changes_between_members_as_percent_of_their_mean_size": 6.4}}}, {"quantity": "the threshold at 0 K of dissociative attachment, with the electron on what remains, in eV", "methods_and_checks": ["A threshold is the least energy that an electron has to bring for the parts at rest, with no barrier or resonance calculated, and a negative one means that the step gives out energy. Single points in PySCF, in a triple-zeta basis with diffuse functions (quadruple zeta for CCSD(T)), on ωB97X-D3(BJ) structures, with a shared spin–orbit shift and, unless the value is vertical, zero-point energy. A member may never have been made. Each ion has the lowest form that any start reached. Other isomers weren't searched for, and may lie lower. Thresholds of attachment aren't checked against measurements."], "members": [{"member": "e⁻ + SnHEt2 → SnEt2⁻ + H (X = H)", "ωB97M-V": 1.2, "PBE0-D3(BJ)": 1.12, "r²SCAN-D4": 1.11, "B2GP-PLYP-D3(BJ)": 1.08, "CCSD(T)": 1.11}, {"member": "e⁻ + SnEt3 → SnEt2⁻ + C2H5 (X = Et)", "ωB97M-V": 0.73, "PBE0-D3(BJ)": 0.66, "r²SCAN-D4": 0.48, "B2GP-PLYP-D3(BJ)": 0.67, "CCSD(T)": 0.69}, {"member": "e⁻ + SnEt2Cl → SnEt2⁻ + Cl (X = Cl)", "ωB97M-V": 2.29, "PBE0-D3(BJ)": 2.3, "r²SCAN-D4": 2.3, "B2GP-PLYP-D3(BJ)": 2.24, "CCSD(T)": 2.16}], "agreement": {"margin": 0.05, "all methods": {"on_each_member's_sign": {"agree": 3, "disagree": 0}, "on_each_pair's_order": {"agree": 3, "disagree": 0}}, "PBE0-D3(BJ) against ωB97M-V": {"on_each_member's_sign": {"agree": 3, "disagree": 0}, "on_each_pair's_order": {"agree": 3, "disagree": 0}, "mean_difference": -0.0467, "mean_absolute_difference_as_percent_of_the_mean_size": 3.8, "mean_absolute_difference_in_changes_between_members_as_percent_of_their_mean_size": 5.8}, "r²SCAN-D4 against ωB97M-V": {"on_each_member's_sign": {"agree": 3, "disagree": 0}, "on_each_pair's_order": {"agree": 3, "disagree": 0}, "mean_difference": -0.11, "mean_absolute_difference_as_percent_of_the_mean_size": 8.3, "mean_absolute_difference_in_changes_between_members_as_percent_of_their_mean_size": 16.7}, "B2GP-PLYP-D3(BJ) against ωB97M-V": {"on_each_member's_sign": {"agree": 3, "disagree": 0}, "on_each_pair's_order": {"agree": 3, "disagree": 0}, "mean_difference": -0.0767, "mean_absolute_difference_as_percent_of_the_mean_size": 5.5, "mean_absolute_difference_in_changes_between_members_as_percent_of_their_mean_size": 4.5}, "CCSD(T) against ωB97M-V": {"on_each_member's_sign": {"agree": 3, "disagree": 0}, "on_each_pair's_order": {"agree": 3, "disagree": 0}, "mean_difference": -0.0867, "mean_absolute_difference_as_percent_of_the_mean_size": 6.2, "mean_absolute_difference_in_changes_between_members_as_percent_of_their_mean_size": 5.8}}}]}